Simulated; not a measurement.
{"series": "A free film of polar orthorhombic (Pca2₁) HfO2 with (101) faces, 8 layers of cations thick, in a 1×2 cell, at its crystal's own lattice, with n × (F⁻ added on the polarisation's positive face and O replaced by F on its negative one) in the cell", "what_changes": "the number n", "about": "These values are gathered from the members' own records, and the series may have further members that aren't given here. A pair of members is compared in the methods that have both. The methods disagree on it if two put it in opposite orders, each by more than any stated margin, and it's otherwise too close to tell if one is within that margin. Signs are counted likewise. A percentage is null where the mean size is within the margin. Agreement between methods doesn't show that they're right.", "quantities": [{"quantity": "the film's energy over the compound's usual crystal, against free HF and H2O at 0 K, in meV per cation", "methods_and_checks": ["Single points, in VASP unless another code is named, on r²SCAN+rVV10 structures that the learned potential PET-MAD searched, at 0 K with static nuclei. One-shot HSE06 is HSE06's energy and levels on r²SCAN+rVV10's orbitals, without self-consistency. It hasn't been checked against measurements. A search with twice the effort, from another seed, found a lower form, by over 0.02 J/m², in 3 of 34 films with an ending or moved ions that keep their phase. The largest gain was 0.09 J/m², or 8% of their mean surface energy. The records give the forms so found, but a film with no such start may have missed as much."], "members": [{"member": "n = 1", "note": "Its faces have over 11 μC/cm² of uncancelled charge. The bare film that its change counts from is only metastable, 0.27 J/m² over one that has left the phase, in r²SCAN+rVV10.", "r²SCAN+rVV10": 559.2, "r²SCAN": 501.5, "PBEsol": 475.5, "LDA": 527.7, "one-shot HSE06": 472.6}, {"member": "n = 3", "note": "Its faces have over 11 μC/cm² of uncancelled charge. The bare film that its change counts from is only metastable, 0.27 J/m² over one that has left the phase, in r²SCAN+rVV10.", "r²SCAN+rVV10": 369.1, "r²SCAN": 319.0, "PBEsol": 304.9, "LDA": 345.0, "one-shot HSE06": 305.8}], "agreement": {"margin": 3.0, "all methods": {"on_each_member's_sign": {"agree": 2, "disagree": 0}, "on_each_pair's_order": {"agree": 1, "disagree": 0}}, "r²SCAN against r²SCAN+rVV10": {"on_each_member's_sign": {"agree": 2, "disagree": 0}, "on_each_pair's_order": {"agree": 1, "disagree": 0}, "mean_difference": -53.9, "mean_absolute_difference_as_percent_of_the_mean_size": 11.6, "mean_absolute_difference_in_changes_between_members_as_percent_of_their_mean_size": 4.0}, "PBEsol against r²SCAN+rVV10": {"on_each_member's_sign": {"agree": 2, "disagree": 0}, "on_each_pair's_order": {"agree": 1, "disagree": 0}, "mean_difference": -74.0, "mean_absolute_difference_as_percent_of_the_mean_size": 15.9, "mean_absolute_difference_in_changes_between_members_as_percent_of_their_mean_size": 10.3}, "LDA against r²SCAN+rVV10": {"on_each_member's_sign": {"agree": 2, "disagree": 0}, "on_each_pair's_order": {"agree": 1, "disagree": 0}, "mean_difference": -27.8, "mean_absolute_difference_as_percent_of_the_mean_size": 6.0, "mean_absolute_difference_in_changes_between_members_as_percent_of_their_mean_size": 3.9}, "one-shot HSE06 against r²SCAN+rVV10": {"on_each_member's_sign": {"agree": 2, "disagree": 0}, "on_each_pair's_order": {"agree": 1, "disagree": 0}, "mean_difference": -75.0, "mean_absolute_difference_as_percent_of_the_mean_size": 16.1, "mean_absolute_difference_in_changes_between_members_as_percent_of_their_mean_size": 12.3}}}, {"quantity": "the film's gap, in eV", "methods_and_checks": ["Single points, in VASP unless another code is named, on r²SCAN+rVV10 structures that the learned potential PET-MAD searched, at 0 K with static nuclei. One-shot HSE06 is HSE06's energy and levels on r²SCAN+rVV10's orbitals, without self-consistency. The crystals' ionisation energies in HSE06, one-shot or self-consistent, against 9 from photoemission on oxides and GaN: 7% off on average (our mark is 10%), and 3 are too large in size; the changes between them are 71% off (mark 50%), and 24 of 27 go the right way. This missed our marks. A search with twice the effort, from another seed, found a lower form, by over 0.02 J/m², in 3 of 34 films with an ending or moved ions that keep their phase. The largest gain was 0.09 J/m², or 8% of their mean surface energy. The records give the forms so found, but a film with no such start may have missed as much. One-shot gaps are wider than self-consistent ones by 10% in TiO2, 32% in CeO2, and within 5% of them in our other compounds that had both."], "members": [{"member": "n = 1", "note": "Its faces have over 11 μC/cm² of uncancelled charge. The bare film that its change counts from is only metastable, 0.27 J/m² over one that has left the phase, in r²SCAN+rVV10.", "r²SCAN+rVV10": 3.17, "one-shot HSE06": 4.21}, {"member": "n = 3", "note": "Its faces have over 11 μC/cm² of uncancelled charge. The bare film that its change counts from is only metastable, 0.27 J/m² over one that has left the phase, in r²SCAN+rVV10.", "r²SCAN+rVV10": 3.63, "one-shot HSE06": 4.85}], "agreement": {"margin": 0.05, "one-shot HSE06 against r²SCAN+rVV10": {"on_each_member's_sign": {"agree": 2, "disagree": 0}, "on_each_pair's_order": {"agree": 1, "disagree": 0}, "mean_difference": 1.13, "mean_absolute_difference_as_percent_of_the_mean_size": 33.2, "mean_absolute_difference_in_changes_between_members_as_percent_of_their_mean_size": 39.1}}}, {"quantity": "the energy of the change from the bare film, against free HF and H2O at 0 K, in eV for each pair of charges", "methods_and_checks": ["Single points, in VASP unless another code is named, on r²SCAN+rVV10 structures that the learned potential PET-MAD searched, at 0 K with static nuclei. One-shot HSE06 is HSE06's energy and levels on r²SCAN+rVV10's orbitals, without self-consistency. It hasn't been checked against measurements. A search with twice the effort, from another seed, found a lower form, by over 0.02 J/m², in 3 of 34 films with an ending or moved ions that keep their phase. The largest gain was 0.09 J/m², or 8% of their mean surface energy. The records give the forms so found, but a film with no such start may have missed as much."], "members": [{"member": "n = 1", "note": "Its faces have over 11 μC/cm² of uncancelled charge. The bare film that its change counts from is only metastable, 0.27 J/m² over one that has left the phase, in r²SCAN+rVV10.", "r²SCAN+rVV10": -5.072, "r²SCAN": -4.993, "PBEsol": -4.603, "LDA": -4.714, "one-shot HSE06": -4.724}, {"member": "n = 3", "note": "Its faces have over 11 μC/cm² of uncancelled charge. The bare film that its change counts from is only metastable, 0.27 J/m² over one that has left the phase, in r²SCAN+rVV10.", "r²SCAN+rVV10": -3.718, "r²SCAN": -3.611, "PBEsol": -3.354, "LDA": -3.521, "one-shot HSE06": -3.354}], "agreement": {"margin": 0.03, "all methods": {"on_each_member's_sign": {"agree": 2, "disagree": 0}, "on_each_pair's_order": {"agree": 1, "disagree": 0}}, "r²SCAN against r²SCAN+rVV10": {"on_each_member's_sign": {"agree": 2, "disagree": 0}, "on_each_pair's_order": {"agree": 1, "disagree": 0}, "mean_difference": 0.093, "mean_absolute_difference_as_percent_of_the_mean_size": 2.1, "mean_absolute_difference_in_changes_between_members_as_percent_of_their_mean_size": 2.1}, "PBEsol against r²SCAN+rVV10": {"on_each_member's_sign": {"agree": 2, "disagree": 0}, "on_each_pair's_order": {"agree": 1, "disagree": 0}, "mean_difference": 0.417, "mean_absolute_difference_as_percent_of_the_mean_size": 9.5, "mean_absolute_difference_in_changes_between_members_as_percent_of_their_mean_size": 7.8}, "LDA against r²SCAN+rVV10": {"on_each_member's_sign": {"agree": 2, "disagree": 0}, "on_each_pair's_order": {"agree": 1, "disagree": 0}, "mean_difference": 0.277, "mean_absolute_difference_as_percent_of_the_mean_size": 6.3, "mean_absolute_difference_in_changes_between_members_as_percent_of_their_mean_size": 11.9}, "one-shot HSE06 against r²SCAN+rVV10": {"on_each_member's_sign": {"agree": 2, "disagree": 0}, "on_each_pair's_order": {"agree": 1, "disagree": 0}, "mean_difference": 0.356, "mean_absolute_difference_as_percent_of_the_mean_size": 8.1, "mean_absolute_difference_in_changes_between_members_as_percent_of_their_mean_size": 1.2}}}, {"quantity": "the vacuum's level beside the polarisation's negative face, over that beside its positive one, in eV", "methods_and_checks": ["Single points, in VASP unless another code is named, on r²SCAN+rVV10 structures that the learned potential PET-MAD searched, at 0 K with static nuclei. One-shot HSE06 is HSE06's energy and levels on r²SCAN+rVV10's orbitals, without self-consistency. It hasn't been checked against measurements. A search with twice the effort, from another seed, found a lower form, by over 0.02 J/m², in 3 of 34 films with an ending or moved ions that keep their phase. The largest gain was 0.09 J/m², or 8% of their mean surface energy. The records give the forms so found, but a film with no such start may have missed as much."], "members": [{"member": "n = 1", "note": "Its faces have over 11 μC/cm² of uncancelled charge. The bare film that its change counts from is only metastable, 0.27 J/m² over one that has left the phase, in r²SCAN+rVV10.", "r²SCAN+rVV10": 1.48, "r²SCAN": 1.48, "PBEsol": 1.38, "LDA": 1.38}, {"member": "n = 3", "note": "Its faces have over 11 μC/cm² of uncancelled charge. The bare film that its change counts from is only metastable, 0.27 J/m² over one that has left the phase, in r²SCAN+rVV10.", "r²SCAN+rVV10": -1.24, "r²SCAN": -1.24, "PBEsol": -1.13, "LDA": -1.11}], "agreement": {"margin": 0.05, "all methods": {"on_each_member's_sign": {"agree": 2, "disagree": 0}, "on_each_pair's_order": {"agree": 1, "disagree": 0}}, "r²SCAN against r²SCAN+rVV10": {"on_each_member's_sign": {"agree": 2, "disagree": 0}, "on_each_pair's_order": {"agree": 1, "disagree": 0}, "mean_difference": 0.0, "mean_absolute_difference_as_percent_of_the_mean_size": 0.0, "mean_absolute_difference_in_changes_between_members_as_percent_of_their_mean_size": 0.0}, "PBEsol against r²SCAN+rVV10": {"on_each_member's_sign": {"agree": 2, "disagree": 0}, "on_each_pair's_order": {"agree": 1, "disagree": 0}, "mean_difference": 0.005, "mean_absolute_difference_as_percent_of_the_mean_size": 7.7, "mean_absolute_difference_in_changes_between_members_as_percent_of_their_mean_size": 7.7}, "LDA against r²SCAN+rVV10": {"on_each_member's_sign": {"agree": 2, "disagree": 0}, "on_each_pair's_order": {"agree": 1, "disagree": 0}, "mean_difference": 0.015, "mean_absolute_difference_as_percent_of_the_mean_size": 8.5, "mean_absolute_difference_in_changes_between_members_as_percent_of_their_mean_size": 8.5}}}, {"quantity": "the polar shift in the film's middle, as a percentage of the crystal's", "methods_and_checks": ["Single points, in VASP unless another code is named, on r²SCAN+rVV10 structures that the learned potential PET-MAD searched, at 0 K with static nuclei. One-shot HSE06 is HSE06's energy and levels on r²SCAN+rVV10's orbitals, without self-consistency. It hasn't been checked against measurements. A search with twice the effort, from another seed, found a lower form, by over 0.02 J/m², in 3 of 34 films with an ending or moved ions that keep their phase. The largest gain was 0.09 J/m², or 8% of their mean surface energy. The records give the forms so found, but a film with no such start may have missed as much."], "members": [{"member": "n = 1", "note": "Its faces have over 11 μC/cm² of uncancelled charge. The bare film that its change counts from is only metastable, 0.27 J/m² over one that has left the phase, in r²SCAN+rVV10.", "r²SCAN+rVV10": 83.0}, {"member": "n = 3", "note": "Its faces have over 11 μC/cm² of uncancelled charge. The bare film that its change counts from is only metastable, 0.27 J/m² over one that has left the phase, in r²SCAN+rVV10.", "r²SCAN+rVV10": 132.0}]}]}